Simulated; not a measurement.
{"material": "amorphous La₅₂Hf₄₈ oxide", "nominal_atomic_percent": {"Hf": 17.52, "La": 18.98, "O": 63.5}, "how_its_cells_were_made": "The learned potential PET-MAD-S 1.6 cooled 6 melts of about 100 atoms (starting temperature 4400 to 4500 K) at 98 to 290 K/ps, with its pressure corrected to DFT's, to 45% of their starting temperature, and then to 300 K in a few ps. VASP, in r²SCAN+rVV10 without spin, then relaxed each glass's atoms and volume at 0 K. Springs kept the hot anions from pairing. So fast a quench leaves more disorder than a real glass has, and the composition may really crystallise or unmix.", "cell": "Number 4 of 6. One cell's values scatter about the glass's.", "atoms_in_the_cell": {"Hf": 18, "La": 20, "O": 66}, "structure": {"method": "A learned potential's quench, last relaxed in r²SCAN+rVV10 by our DFT code.", "cubic_cell_side_angstrom": 11.583, "positions_angstrom": {"Hf": [[1.46, 3.59, 1.36], [9.45, 8.93, 0.69], [8.71, 6.22, 9.57], [11.25, 5.79, 6.84], [2.15, 7.77, 6.12], [1.16, 5.21, 10.0], [0.1, 0.27, 2.38], [10.32, 5.76, 0.65], [6.53, 9.47, 2.27], [7.9, 6.49, 3.3], [3.95, 2.01, 5.97], [10.46, 2.61, 11.12], [5.06, 7.09, 4.78], [11.38, 10.66, 6.4], [6.23, 1.48, 8.17], [2.32, 10.21, 4.17], [2.69, 4.75, 4.64], [3.41, 7.96, 9.77]], "La": [[5.08, 6.51, 0.97], [0.59, 2.31, 7.47], [1.71, 7.0, 2.14], [8.54, 0.68, 5.21], [11.56, 8.72, 9.39], [10.5, 3.61, 3.69], [8.39, 8.55, 6.69], [2.91, 10.8, 8.13], [8.47, 0.63, 1.59], [5.56, 10.63, 5.28], [3.95, 1.31, 2.49], [9.33, 0.23, 8.87], [6.71, 9.49, 10.16], [8.14, 4.24, 6.64], [4.88, 5.06, 8.32], [10.53, 8.62, 3.74], [3.45, 10.08, 0.49], [3.27, 2.33, 10.33], [7.02, 3.47, 11.37], [6.25, 3.48, 3.59]], "O": [[1.4, 1.89, 2.42], [3.39, 3.5, 0.99], [3.07, 7.65, 0.41], [10.61, 2.12, 9.21], [2.23, 3.24, 5.91], [0.42, 10.98, 4.31], [7.24, 4.95, 8.97], [1.76, 9.85, 6.21], [2.86, 1.69, 7.99], [10.34, 10.29, 1.97], [6.24, 8.31, 5.78], [3.95, 3.23, 4.12], [3.72, 8.73, 4.88], [1.68, 7.01, 9.54], [6.02, 7.62, 3.02], [10.15, 9.85, 7.83], [10.79, 6.31, 10.12], [1.32, 4.69, 3.09], [9.79, 9.82, 10.57], [2.0, 9.6, 10.13], [7.87, 7.91, 8.96], [3.26, 8.16, 7.76], [10.93, 0.99, 0.61], [11.02, 7.68, 1.28], [3.77, 6.03, 5.99], [5.69, 1.39, 4.72], [0.49, 4.66, 8.19], [5.57, 8.77, 0.6], [1.32, 8.31, 4.06], [0.29, 7.77, 7.05], [6.55, 2.14, 1.67], [3.22, 0.32, 4.86], [3.05, 4.58, 9.59], [3.79, 0.7, 0.27], [4.88, 0.4, 7.15], [10.13, 1.29, 3.27], [7.72, 10.18, 0.73], [8.38, 8.29, 2.47], [7.47, 10.84, 6.69], [1.21, 5.97, 5.49], [1.91, 10.7, 2.22], [10.54, 0.88, 6.43], [0.69, 11.41, 8.11], [4.73, 10.44, 2.72], [5.51, 2.74, 9.62], [4.5, 9.72, 9.74], [7.99, 2.03, 7.45], [10.5, 4.14, 5.98], [0.99, 3.19, 10.88], [7.38, 10.89, 3.47], [9.75, 9.98, 5.29], [9.21, 4.46, 10.99], [7.0, 0.14, 9.42], [6.85, 5.18, 1.87], [8.7, 7.09, 11.53], [8.58, 1.84, 11.16], [5.39, 3.17, 6.89], [8.33, 3.15, 4.54], [10.85, 3.72, 1.29], [4.97, 6.72, 10.09], [9.41, 6.11, 7.64], [0.88, 5.52, 0.49], [9.56, 5.6, 2.56], [6.62, 5.63, 4.79], [3.73, 6.12, 3.29], [9.12, 7.02, 4.85]]}}, "density": {"method": "The volume that VASP's r²SCAN+rVV10 gave after the learned potential's quench.", "known_error": "It was 4% from the measured density (root mean square) in 45 oxide glasses and dense films.", "g_per_cm3": 7.53}, "thermal_conductivity": {"method": "Calculated by the harmonic theory of Allen and Feldman, in r²SCAN+rVV10 without spin, by our plane-wave PAW DFT code. That relaxed the cell's atoms again at its volume, to 0.003 eV/Å, and found its force constants by perturbation theory, at 500 eV and Γ. They were interpolated to 4×4×4 wavevectors, with the long-ranged forces of the Born charges. A mode's diffusivity sums its couplings to the others by the heat flux, and we gave that sum's delta function a Gaussian's standard deviation of 0.89 meV, which is four spacings of the lower half of the modes. The modes have Bose–Einstein statistics, and the structure is frozen at every temperature. Anharmonicity, the long free paths of sound waves, any electrons' heat and a film's interfaces are left out.", "known_error": "It usually reads low, and it failed its check on films. For about 55 bulk oxide glasses at room temperature, it gave a median 0.8 of the measured value, and 0.65 to 1.1 for eight in ten. About a quarter of those were measured as diffusivities, which we multiplied by our own heat capacities. For 19 oxide and nitride films the median was 0.8 too, but that range was 0.5 to 1.6, and it predicted the changes between one laboratory's films no better than assuming none. In–Zn and In–Ga–Zn oxides read 0.45 to 0.75, and no oxide of Hf or Zr could be checked. Other temperatures are nearly unchecked, and the cold values can be much lower still, as Si₃N₄'s was at 100 K.", "at_300_k_w_per_m_k": 0.767, "along_x_y_and_z_at_300_k_w_per_m_k": [0.768, 0.781, 0.752], "by_temperature_w_per_m_k": {"100 K": 0.42, "150 K": 0.559, "200 K": 0.656, "250 K": 0.722, "300 K": 0.767, "400 K": 0.82, "500 K": 0.849, "600 K": 0.866}}, "dielectric_response": {"method": "Perturbation theory in r²SCAN+rVV10 by our DFT code, on a shifted 2×2×2 mesh, with the ions' part from the harmonic modes at Γ. One soft mode can dominate that part in a cell.", "known_error": "These weren't themselves checked against measurements. In 356 oxide cells both constants were a median 2% above those of a method in VASP, whose static constant erred by about 25% against measured oxides. That one was 1.6 to 1.8 times too high for five of nine films with much La or Zr, and only 0.4 to 0.6 of the four highest measured constants, those of Nb₂O₅, SrTa₂O₆, LaLuO₃ and a bismuth borate.", "electronic_dielectric_constant": 4.22, "static_dielectric_constant": 20.8, "mean_born_charges_e": {"Hf": 4.83, "La": 4.15, "O": -2.57}}, "notes_on_the_results": {"remarks": ["2 of the 6 melts showed Bragg peaks at first, and ended amorphous only when cooled again, faster."]}, "run_times": ["r²SCAN+rVV10 relaxation, perturbation theory with a field and Allen–Feldman sums in our DFT code (104 atoms): 1,067 s on 16 vCPUs (AMD EPYC)."]}